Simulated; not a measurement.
{"formula": "PtCu5", "space_group": "Cm", "property": "orbital make-up of the electronic states", "method": {"name": "r²SCAN, with Löwdin's projections of the states", "program": "our DFT code", "known_error": "In our tests on 61 crystals, our DFT code and VASP agreed within 0.05 eV on a centre and 1 point on a share nine times in ten, but another choice of orbitals often changes a share by 10 to 60% of itself, and typically moves a centre by 0.1 eV, or by 0.3 for an early metal's d and 0.7 for a metal's p."}, "notes": ["Our DFT code projects the states on free atoms' orbitals, made orthogonal by Löwdin's method, and our own script averages over energy, so counts and shares are approximate.", "A shell's centre is the mean energy of the middle 80% of its filled states, over all its element's atoms, and its marks are the means around their 10% and 90% points. Its count includes its share of the bonds, so a formally empty shell has one too.", "Energies are from the Fermi level, and states are counted down to −12 eV. A shell may have gaps between its marks, so its centre is a mean and needn't be a level. Weight in a distant band can pull a mark far out, and the centre too.", "Densities of states are of both spins, and are converged to about 5%, except beside narrow peaks and in dips. Those at the Fermi level are averaged over about 0.1 eV, so beside a steep edge they take in its tail.", "These states are calculated without spin–orbit coupling, which would split Pt 5d."], "caution": "Some of these results are doubtful; see the notes after them.", "values": {"filled_shells": {"Pt 5d": {"electrons_per_atom": 9.2, "centre_eV": -3.4, "lower_mark_eV": -5.7, "upper_mark_eV": -0.9}, "Cu 3d": {"electrons_per_atom": 9.8, "centre_eV": -2.79, "lower_mark_eV": -4.4, "upper_mark_eV": -1.5}}, "states_at_the_fermi_level_per_eV_per_atom": 0.32, "mean_states_per_eV_per_atom_in_ranges_from_the_fermi_level": {"−1.5 to 0 eV": 0.89, "−0.3 to 0 eV": 0.36, "0 to 0.3 eV": 0.31, "0 to 1.5 eV": 0.27}, "shares_at_the_fermi_level_percent": {"Cu 3d": 29, "Pt 5d": 17, "the rest": 53}, "states_at_the_fermi_level_per_eV_per_atom_of_its_element": {"Pt 5d": 0.34, "Cu 3d": 0.11}}, "structure": {"cell": {"a": 9.464, "b": 2.696, "c": 6.01, "beta": 106.81}, "sites": [["Pt", "2a", 0, 0, 0], ["Cu", "2a", 0.0434, 0, 0.5851], ["Cu", "2a", 0.329, 0, 0.6553], ["Cu", "2a", 0.3723, 0, 0.2606], ["Cu", "2a", 0.6677, 0, 0.3409], ["Cu", "2a", 0.7135, 0, 0.9147]], "relaxed_in": "r²SCAN", "starting_structure": "a calculated one from the Alexandria database"}, "ground_state": {"method": "r²SCAN", "program": "our DFT code", "energy_above_hull_meV_per_atom": 44, "magnetic_order": "none"}, "notes_on_the_results": {"notes": ["Within 1.5 eV of the Fermi level the density of states, per eV and atom and averaged over about 0.1 eV, is highest (2.14) at the lower end of that range. Within 1.5 eV of the Fermi level it is lowest (0.23) at +1.30 eV.", "The rest of the states lies in shells that aren't named, such as most elements' outer s, or in no orbital, as between the atoms. At the Fermi level it is so large that the named shells are a poor description. Most metals' empty p shells aren't projected on, so their neighbours' counts and shares take in part of that weight.", "The remaining notes are on the crystal's structure and ground state.", "Another structure of this formula, one from Alexandria in space group Cmmm, lies 35 meV per atom below the crystal."]}, "run_times": {"this_property": ["Our DFT code, r²SCAN single point with density of states (6 atoms, 1,176 k-points, 7,500-point k-mesh for the density of states): 1.9 min on 16 vCPUs (Intel Xeon)."]}}